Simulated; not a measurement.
{"material": "Sc on BP(001)", "family": "semiconductors under one contact", "design": {"semiconductor": "BP", "face": "(001)", "contact": "Sc"}, "name": "Sc on BP(001)", "semiconductor": "BP", "semiconductor_face": "(001)", "contact": "Sc", "contact_structure": "hcp", "contact_space_group": "P6_3/mmc", "spin": "none, so any magnetic order is left out", "terminating_element": null, "segregated_element": null, "method": "Periodic cells of alternating semiconductor and contact, each with two interfaces and its own orientation of the contact, which takes the strain. The learned potential PET-MAD chose each cell's endings and arrangement. Our DFT code then relaxed all but the semiconductor's middle in r²SCAN (PAW, 480 eV). A barrier joins r²SCAN's Fermi level to the bulk's HSE06 band edges through the electrostatic potential in that middle, with spin–orbit coupling in the valence edge. It and the interface energy are means of the cell's two interfaces. The interface energy is against the bulk semiconductor and the strained contact, whose strain energy is the learned potential's, at the chemical potentials given, which are in the middle of any range that is left free, and against the pure element for any added atoms. That with no reservoir has each cell at the potentials that favour it least, of those that the two crystals allow. A relaxation has settled once its forces are under 0.12 eV/Å and the next step promises under 0.03 eV, or once they are under 0.35 eV/Å and two steps have gained under 0.03 eV.", "check_against_measurements": {"summary": "The calculated electron barriers were compared with 84 published values, for cleanly laid metals and a few silicides on 16 semiconductors, and their difference between two semiconductors under one contact was 0.42 eV off (root mean square), or 0.38 eV without two partly finished cases. Diamond, SiC, GaN and ZnO were then set aside, as their barriers had been 0.6 to 1.2 eV off in separate checks of changing the contact, and on the other eleven it was 0.30 eV off, against 0.58 eV for predicting none, with barriers that were 0.16 eV too low on average, and nearly 0.4 eV on ZnS, ZnTe and CdTe. The difference between two contacts on one III–V crystal was worse than predicting none, and so was that between two nitrides or other such compounds on Si or Ge. On Ge, counting a later comparison, six of the seven contacts that were calculated under 0.35 eV measure 0.49 to 0.60. The ordered alloys, InAs, GaSb, AlSb, AlP, BP, BAs, BeTe, CdSe, the polar faces of CdS, compound contacts on any of these but Si and Ge, hole barriers, interface energies and the effect of changing the face are unchecked.", "properties": {"electron barrier": {"bar": "missed, with an error in a change of 0.42 eV, against a bar of 0.40 and 1.50 for predicting no change, once two partly finished cases are counted", "least_change_taken_as_resolved": "0.45 eV"}}, "failed": {"a barrier's change between two contacts on one III–V crystal": "an error in a change of 0.22 eV, against a bar of 0.40 and 0.17 for predicting no change", "a barrier's change between two nitrides or other such compounds on Si or Ge": "an error in a change of 0.36 eV, against a bar of 0.40 and 0.26 for predicting no change"}}, "notes": ["every interface is clean and at 0 K; the search lets the outer 3 to 4 Å of each crystal mix, which for a reactive metal can take up most or all of the contact, as that may be only 11 Å thick", "the search is short and can miss the lowest arrangement, and the barriers have no image lowering or band bending", "the k-mesh is shifted to leave out the zone's centre, so states at a band's very edge aren't sampled; a negative barrier means that the Fermi level lies in the band, and its size is rough", "VASP supplied the band edges' small steps from the k-mesh to the true extrema, and the spin–orbit shift"], "caution": "Some of these results are doubtful; see the notes after them.", "electron_barrier_eV": 1.0, "hole_barrier_eV": 0.95, "hse06_band_gap_eV": 1.95, "interface_energy_J_per_m2": -1.59, "interface_energy_with_no_reservoir_J_per_m2": -0.96, "values_are": "means over the cells", "cells_without_a_result": 0, "barrier_standard_error_eV": 0.37, "barrier_standard_error_is": "from the difference between a cell's two interfaces", "chemical_potentials_against_the_elements_eV": {"B": -0.48, "P": -0.48, "Sc": 0.0}, "cells": [{"contact_face": "(10-11)", "contact_strains_percent": [4.9, -0.9], "area_angstrom2": 61.6, "formula": "B53P63Sc34", "electron_barrier_eV": 1.0, "hole_barrier_eV": 0.95, "interface_energy_J_per_m2": -1.59, "rough_electron_barriers_at_the_semiconductors_upper_and_lower_faces_from_the_field_in_its_middle_eV": [1.37, 0.63], "k_mesh": [4, 4, 1], "largest_force_eV_per_angstrom": 0.096, "relaxation_settled": true, "thickest_mixed_layer_angstrom": 3.4, "contact_atoms": 34, "contact_atoms_over_3.6_angstrom_from_the_semiconductors": 11, "structure_from_the_learned_potential": {"lattice_angstrom": [[-6.409, 0.0, 0.0], [-3.205, -9.614, 0.0], [1.092, 3.131, 36.273]], "species": ["Sc", "Sc", "Sc", "Sc", "Sc", "Sc", "P", "P", "Sc", "Sc", "Sc", "Sc", "Sc", "P", "P", "P", "P", "P", "P", "B", "B", "B", "B", "B", "B", "P", "P", "P", "P", "P", "P", "B", "B", "B", "B", "B", "B", "P", "P", "P", "P", "P", "P", "B", "B", "B", "B", "B", "B", "P", "P", "P", "P", "P", "P", "B", "B", "B", "B", "B", "B", "P", "P", "P", "P", "P", "P", "B", "B", "B", "B", "B", "B", "P", "P", "P", "P", "P", "P", "B", "B", "B", "B", "B", "B", "P", "P", "P", "P", "P", "P", "B", "B", "B", "B", "B", "B", "P", "P", "P", "P", "P", "P", "B", "B", "B", "B", "B", "B", "P", "P", "P", "P", "P", "P", "B", "B", "B", "B", "B", "Sc", "P", "P", "P", "P", "Sc", "Sc", "Sc", "Sc", "P", "P", "Sc", "P", "Sc", "Sc", "Sc", "Sc", "Sc", "Sc", "Sc", "Sc", "Sc", "Sc", "Sc", "Sc", "Sc", "Sc", "Sc", "Sc", "Sc"], "cartesian_positions_angstrom": [[-5.152, -2.391, -14.774], [-0.312, 0.635, -14.92], [-4.958, -5.988, -14.926], [-6.76, -8.995, -14.507], [-2.039, -2.637, -14.451], [-8.206, -6.102, -13.943], [-6.557, -4.145, -13.542], [-1.698, -0.397, -13.056], [-4.37, -4.625, -12.332], [-3.244, -7.895, -11.604], [-6.44, -1.946, -11.584], [-6.361, -7.864, -11.426], [-3.197, -1.746, -11.318], [-8.054, -9.595, -10.314], [-8.037, -5.985, -10.332], [-4.776, -6.201, -10.254], [-4.814, -3.389, -10.154], [-1.549, -0.046, -10.19], [-1.627, -3.618, -10.231], [-6.421, -6.354, -9.14], [-6.42, -9.621, -9.108], [-3.184, -6.363, -9.103], [-6.438, -3.255, -9.065], [-9.586, -9.611, -9.033], [-3.199, -3.246, -9.046], [-6.42, -7.985, -8.001], [-3.204, -1.615, -7.95], [-6.406, -1.63, -7.946], [-3.183, -7.977, -7.966], [-6.405, -4.823, -7.892], [-3.214, -4.816, -7.873], [-4.804, -7.994, -6.846], [-1.596, -1.59, -6.818], [-4.808, -1.622, -6.81], [-8.005, -8.001, -6.83], [-8.01, -4.821, -6.777], [-4.812, -4.815, -6.768], [-1.602, -3.197, -5.669], [-4.807, -9.598, -5.691], [-4.806, -3.207, -5.654], [-8.006, -9.611, -5.69], [-8.006, -6.423, -5.655], [-4.811, -6.422, -5.663], [-6.407, -6.412, -4.526], [-6.412, -3.2, -4.531], [-3.206, -6.416, -4.533], [-3.2, -3.204, -4.532], [-6.409, -9.612, -4.538], [-3.202, -9.61, -4.542], [-6.409, -4.807, -3.399], [-6.409, -1.602, -3.399], [-3.205, -4.807, -3.399], [-3.205, -1.602, -3.399], [-6.409, -8.012, -3.399], [-3.205, -8.012, -3.399], [-4.807, -8.012, -2.266], [-4.807, -4.807, -2.266], [-8.012, -8.012, -2.266], [-1.602, -4.807, -2.266], [-1.602, -1.602, -2.266], [-4.807, -1.602, -2.266], [-4.807, -6.409, -1.133], [-4.807, -3.205, -1.133], [-8.012, -6.409, -1.133], [-1.602, -3.205, -1.133], [-1.602, 0.0, -1.133], [-4.807, 0.0, -1.133], [0.0, 0.0, 0.0], [-3.205, -6.409, 0.0], [-3.205, 0.0, 0.0], [-6.409, -6.409, 0.0], [-6.409, -3.205, 0.0], [-3.205, -3.205, 0.0], [-3.205, -8.012, 1.133], [-3.205, -4.807, 1.133], [-6.409, -8.012, 1.133], [-6.409, -4.807, 1.133], [-6.409, -1.602, 1.133], [-3.205, -1.602, 1.133], [-4.807, -1.602, 2.266], [-8.012, -8.012, 2.266], [-1.602, -1.602, 2.266], [-4.807, -8.012, 2.266], [-4.807, -4.807, 2.266], [-1.602, -4.807, 2.266], [-8.012, -9.614, 3.399], [-8.012, -6.409, 3.399], [-4.807, -9.614, 3.399], [-4.807, -6.409, 3.399], [-4.807, -3.205, 3.399], [-1.602, -3.205, 3.399], [-3.205, -3.211, 4.532], [-3.207, -0.003, 4.532], [-6.409, -3.206, 4.537], [0.006, 0.002, 4.534], [-3.21, -6.416, 4.539], [-6.405, -6.406, 4.539], [-3.21, -1.603, 5.655], [-6.43, -8.016, 5.676], [-6.399, -1.594, 5.661], [-3.216, -8.02, 5.688], [-3.203, -4.814, 5.67], [-6.393, -4.807, 5.678], [-1.608, -1.61, 6.762], [-8.005, -4.815, 6.795], [-4.838, -8.026, 6.81], [-4.797, -1.615, 6.81], [-4.785, -4.767, 6.835], [-8.029, -8.022, 6.842], [-1.585, -3.211, 7.857], [-4.784, -6.394, 7.926], [-1.692, -0.049, 7.944], [-8.022, -6.406, 7.97], [-4.826, -0.027, 7.976], [-4.692, -3.162, 8.005], [-6.388, -3.17, 8.938], [-3.234, -6.457, 9.056], [-0.095, -0.084, 9.05], [-6.361, -6.424, 9.086], [-3.248, -0.099, 9.137], [-2.791, -2.635, 10.067], [-3.402, -8.036, 10.085], [-6.393, -4.71, 10.129], [-6.722, -1.708, 10.208], [-6.288, -8.118, 10.276], [-8.101, -6.361, 10.913], [-4.726, -6.243, 11.298], [-8.229, -9.624, 11.147], [-5.465, -3.19, 12.043], [-2.935, -4.696, 12.458], [-3.524, -1.449, 12.429], [-6.091, -8.57, 13.496], [-0.58, -0.157, 13.528], [-1.812, -2.416, 13.957], [-7.166, -5.36, 13.959], [-2.945, -7.479, 14.119], [-4.143, -4.529, 14.68], [-4.981, -1.315, 14.53], [-5.35, -6.663, 16.395], [-6.434, -3.372, 16.543], [-1.06, -0.172, 16.276], [-2.155, -5.774, 16.829], [-3.244, -2.534, 16.969], [-7.505, -8.913, 16.789], [-3.491, -7.855, 18.9], [-4.511, -4.662, 18.923], [-5.681, -1.287, 19.177], [-6.718, -7.042, 19.139], [-1.304, -3.831, 19.359], [-2.436, -0.651, 19.236]]}, "structure_relaxed_in_r2scan": {"lattice_angstrom": [[-6.409, 0.0, 0.0], [-3.205, -9.614, 0.0], [1.191, 2.789, 36.202]], "species": ["Sc", "Sc", "Sc", "Sc", "Sc", "Sc", "P", "P", "Sc", "Sc", "Sc", "Sc", "Sc", "P", "P", "P", "P", "P", "P", "B", "B", "B", "B", "B", "B", "P", "P", "P", "P", "P", "P", "B", "B", "B", "B", "B", "B", "P", "P", "P", "P", "P", "P", "B", "B", "B", "B", "B", "B", "P", "P", "P", "P", "P", "P", "B", "B", "B", "B", "B", "B", "P", "P", "P", "P", "P", "P", "B", "B", "B", "B", "B", "B", "P", "P", "P", "P", "P", "P", "B", "B", "B", "B", "B", "B", "P", "P", "P", "P", "P", "P", "B", "B", "B", "B", "B", "B", "P", "P", "P", "P", "P", "P", "B", "B", "B", "B", "B", "B", "P", "P", "P", "P", "P", "P", "B", "B", "B", "B", "B", "Sc", "P", "P", "P", "P", "Sc", "Sc", "Sc", "Sc", "P", "P", "Sc", "P", "Sc", "Sc", "Sc", "Sc", "Sc", "Sc", "Sc", "Sc", "Sc", "Sc", "Sc", "Sc", "Sc", "Sc", "Sc", "Sc", "Sc"], "cartesian_positions_angstrom": [[-5.488, -2.059, -14.77], [-0.405, 1.143, -14.9], [-4.798, -5.464, -15.072], [-6.769, -9.069, -14.422], [-2.305, -2.827, -14.404], [-8.027, -6.1, -13.92], [-6.572, -4.011, -13.469], [-1.516, -0.526, -13.258], [-4.439, -4.709, -12.27], [-3.204, -8.032, -11.738], [-6.433, -1.971, -11.601], [-6.333, -7.921, -11.471], [-3.219, -1.688, -11.48], [-8.054, -9.602, -10.286], [-8.035, -6.036, -10.306], [-4.762, -6.332, -10.25], [-4.789, -3.347, -10.174], [-1.559, -0.094, -10.216], [-1.624, -3.585, -10.227], [-6.413, -6.378, -9.135], [-6.414, -9.631, -9.102], [-3.177, -6.382, -9.096], [-6.42, -3.247, -9.073], [-9.6, -9.628, -9.047], [-3.185, -3.24, -9.048], [-6.425, -7.998, -7.984], [-3.193, -1.617, -7.943], [-6.411, -1.63, -7.938], [-3.184, -7.998, -7.958], [-6.397, -4.825, -7.926], [-3.214, -4.823, -7.901], [-4.808, -8.0, -6.838], [-1.599, -1.602, -6.803], [-4.802, -1.625, -6.809], [-8.006, -8.012, -6.815], [-8.008, -4.818, -6.796], [-4.809, -4.818, -6.782], [-1.6, -3.207, -5.667], [-4.806, -9.606, -5.684], [-4.806, -3.21, -5.659], [-8.008, -9.621, -5.683], [-8.007, -6.418, -5.665], [-4.811, -6.42, -5.666], [-6.409, -6.413, -4.53], [-6.41, -3.204, -4.531], [-3.205, -6.414, -4.534], [-3.203, -3.207, -4.531], [-6.408, -9.613, -4.541], [-3.203, -9.611, -4.542], [-6.409, -4.807, -3.399], [-6.409, -1.602, -3.399], [-3.205, -4.807, -3.399], [-3.205, -1.602, -3.399], [-6.409, -8.012, -3.399], [-3.205, -8.012, -3.399], [-4.807, -8.012, -2.266], [-4.807, -4.807, -2.266], [-8.012, -8.012, -2.266], [-1.602, -4.807, -2.266], [-1.602, -1.602, -2.266], [-4.807, -1.602, -2.266], [-4.807, -6.409, -1.133], [-4.807, -3.205, -1.133], [-8.012, -6.409, -1.133], [-1.602, -3.205, -1.133], [-1.602, 0.0, -1.133], [-4.807, 0.0, -1.133], [0.0, 0.0, 0.0], [-3.205, -6.409, 0.0], [-3.205, 0.0, 0.0], [-6.409, -6.409, 0.0], [-6.409, -3.205, 0.0], [-3.205, -3.205, 0.0], [-3.205, -8.012, 1.133], [-3.205, -4.807, 1.133], [-6.409, -8.012, 1.133], [-6.409, -4.807, 1.133], [-6.409, -1.602, 1.133], [-3.205, -1.602, 1.133], [-4.807, -1.602, 2.266], [-8.012, -8.012, 2.266], [-1.602, -1.602, 2.266], [-4.807, -8.012, 2.266], [-4.807, -4.807, 2.266], [-1.602, -4.807, 2.266], [-8.012, -9.614, 3.399], [-8.012, -6.409, 3.399], [-4.807, -9.614, 3.399], [-4.807, -6.409, 3.399], [-4.807, -3.205, 3.399], [-1.602, -3.205, 3.399], [-3.206, -3.208, 4.534], [-3.208, 0.004, 4.53], [-6.405, -3.201, 4.537], [0.007, 0.001, 4.539], [-3.209, -6.414, 4.535], [-6.405, -6.408, 4.541], [-3.211, -1.595, 5.652], [-6.424, -8.012, 5.682], [-6.393, -1.596, 5.67], [-3.216, -8.012, 5.686], [-3.2, -4.82, 5.668], [-6.385, -4.803, 5.675], [-1.608, -1.604, 6.751], [-7.995, -4.818, 6.777], [-4.828, -8.021, 6.821], [-4.784, -1.611, 6.822], [-4.78, -4.766, 6.833], [-8.029, -8.017, 6.842], [-1.601, -3.207, 7.841], [-4.783, -6.388, 7.942], [-1.687, -0.048, 7.926], [-8.012, -6.397, 7.959], [-4.83, -0.022, 7.978], [-4.674, -3.168, 8.02], [-6.393, -3.155, 8.877], [-3.203, -6.387, 9.068], [-0.136, -0.074, 9.052], [-6.37, -6.412, 9.093], [-3.217, -0.096, 9.112], [-2.798, -2.984, 10.09], [-3.365, -8.027, 10.124], [-6.459, -4.648, 10.092], [-6.792, -1.736, 10.171], [-6.253, -8.13, 10.342], [-8.056, -6.395, 10.934], [-4.699, -6.179, 11.112], [-8.133, -9.746, 10.873], [-5.539, -3.185, 12.054], [-2.946, -4.784, 12.522], [-3.571, -1.506, 12.379], [-6.111, -8.588, 13.144], [-0.651, -0.17, 13.537], [-1.881, -2.449, 13.942], [-7.144, -5.471, 13.971], [-2.992, -7.45, 13.979], [-4.236, -4.53, 14.724], [-5.002, -1.248, 14.519], [-5.388, -6.648, 16.48], [-6.494, -3.356, 16.516], [-1.142, -0.142, 16.245], [-2.182, -5.762, 16.847], [-3.306, -2.513, 16.983], [-7.637, -8.856, 16.818], [-3.56, -7.768, 19.118], [-4.524, -4.657, 18.924], [-5.665, -1.224, 19.056], [-6.766, -6.952, 19.131], [-1.261, -3.741, 19.26], [-2.414, -0.502, 19.084]]}}], "notes_on_the_results": {"notes": ["in cell 1 the two interfaces together are rich in the semiconductor's anions, as the search could choose among a face's endings and add atoms; a real contact with fewer to draw on could have another barrier", "in its cell the two crystals have mixed, so the interface isn't abrupt: the barrier there is that of the mixed layer found, and not of the contact's own crystal and face, and the interface energy includes the heat of that reaction, as far as this thin cell and short search let it go", "the search could add or remove atoms at the chemical potentials given, as if from a reservoir, and the interface energy includes what that gained; had the two crystals been their only source, with pure elements left over, the same cells would give −0.96 J/m², or less if those elements reacted in turn"]}, "run_times": ["structure search with the learned potential PET-MAD (150 atoms): 926 s on 16 vCPUs (AMD EPYC).", "r²SCAN relaxation in our DFT code (150 atoms): 153 s on 16 vCPUs (AMD EPYC).", "r²SCAN single point in our DFT code (150 atoms): 704 s on 16 vCPUs (AMD EPYC)."]}